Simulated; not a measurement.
{"formula": "CsPd2Hg", "space_group": "R-3m", "property": "optical response and colour of a metal", "method": {"name": "r²SCAN", "program": "dft", "known_error": "In our tests on 21 metals, its reflectance near 633 nm missed the measured one by 4 percentage points in the median, but by 19 to 28 in copper, TiN and AuAl₂, and in an earlier test by 38 in VN."}, "notes": ["The spectrum is that of independent particles, without local fields or spin–orbit coupling. The free electrons' damping isn't calculated, but taken as 0.1 eV. The transitions between bands are smeared by 0.1 eV, and their lifetimes, which would smooth peaks and dips, are left out.", "A reflectance is a flat surface's at normal incidence, and the colour is that of its mirror reflection in daylight. They and ε are means over polarisations. The film is free-standing and has that mean ε, and the sunlight is AM1.5G. The sphere is far smaller than the wavelength, and a value for a range is a mean over photon energy.", "The lowest plasmon is taken as the first energy at which ε₁ rises through zero with an ε₂ under 2, or under 5 if that zero is sharp. The strongest peak of energy loss can lie far higher."], "values": {"unscreened_plasma_energy_of_free_electrons_eV": 4.76, "least_unscreened_plasma_energy_over_polarisations_eV": 1.64, "polarisation_of_plasmon_and_onset": "across c", "lowest_plasmon_eV": 5.37, "interband_onset_eV": null, "reflectance_percent": {"450 nm": 42, "550 nm": 42, "633 nm": 43, "650 nm": 43}, "permittivity_at_633_nm": {"ε1": -0.73, "ε2": 7.3}, "interband_ε2": {"0.5 eV": 8.6, "0.75 eV": 4.2, "1 eV": 5.3, "1.25 eV": 6.3, "1.5 eV": 6.1, "2 eV": 6.9, "3 eV": 4.4, "5 eV": 3.1}, "plasmonic_quality_−ε1/ε2_at_633_nm": 0.1, "colour_CIELAB": {"L*": 71, "a*": 1, "b*": 1, "C*": 2}, "sunlight_absorbed_by_an_opaque_piece_percent": 51, "daylight_through_a_10_nm_film_percent": 52, "width_of_hyperbolic_range_eV": 0.69, "absorption_of_a_small_sphere_in_water_um2_per_um3": {"400 to 700 nm": 28, "700 to 1350 nm": 7.0}, "mean_interband_ε2_from_800_to_2500_nm": 5.7}, "structure": {"cell": {"a": 4.714, "c": 18.668}, "sites": [["Cs", "3a", 0, 0, 0], ["Pd", "6c", 0, 0, 0.1753], ["Hg", "3b", 0, 0, 0.5]], "relaxed_in": "r²SCAN", "starting_structure": "a calculated one from the Alexandria database"}, "ground_state": {"method": "r²SCAN", "program": "dft", "energy_above_hull_meV_per_atom": 0, "magnetic_order": "none"}, "notes_on_the_results": {"notes": ["The free electrons' plasma energy is 4.76 eV (5.7 across c and 1.6 along c). The plasmon is given for light polarised across c, where the crystal conducts best. With the transitions between bands, the lowest plasmon lies at 5.37 eV, where that polarisation's ε₁ rises through zero and ε₂, with the free electrons' part, is 1.4. By axis, the lowest plasmons are: 5.37 eV across c and 0.64 eV along c.", "Up to 8 eV, the mean ε₂ of the transitions between bands has local peaks of 7.0 at 2.0 eV, 4.2 at 4.2 eV and 2.9 at 7.3 eV. For light polarised across c, the ε₂ of the transitions between bands is already over 1 at 0.3 eV, the lowest energy that is looked at, so no onset is given. A clear window, in which it stays under 1 just above the plasmon, is looked for only where the plasmon lies under 5 eV.", "At 633 nm, by axis, ε is −4.6 + 9.4i across c and 6.9 + 3.0i along c. Depending on the polarisation, it reflects 54% across c and 23% along c, a contrast of 31 points.", "Between 0.5 and 5 eV, a small sphere of it in water absorbs with its most prominent peak at 4.48 eV, where its cross-section for each volume is 80 μm² per μm³ and ε is −1.1 + 2.4i for the polarisation that absorbs most. The sphere's plasmon needs ε₁ near −3.5 and a small ε₂.", "From 0.69 eV to 1.38 eV the crystal is hyperbolic: ε₁ is negative for one polarisation and positive for another, and in both larger in size than ε₂. The loss matters least at 0.79 eV, where ε is −43 + 12i across c and 2.4 + 0.64i along c. Its lower end is set by the positive ε₁, and just beyond it ε is 0.80 + 0.99i along c. Its upper end is set by the negative ε₁, and just beyond it ε is −10 + 10i across c."]}, "run_times": {"this_property": ["r²SCAN single point with independent-particle optics (4 atoms, 675 k-points, 77 bands, k·p interpolation between the k-points): 93 s on 4 vCPUs (Intel Xeon)."]}}